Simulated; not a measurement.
{"series": "Defects on a site of Ni in fcc Ni", "what_changes": "the guest", "about": "These values are gathered from the members' own records, and the series may have further members that aren't given here. A pair of members is compared in the methods that have both. The methods disagree on it if two put it in opposite orders, each by more than any stated margin, and it's otherwise too close to tell if one is within that margin. Signs are counted likewise. A percentage is null where the mean size is within the margin. Agreement between methods doesn't show that they're right.", "quantities": [{"quantity": "the relaxation volume, in Å³", "methods_and_checks": ["Plane-wave PAW DFT, from supercells' stresses, with each method on its own lattice. On about 4×4×4 k-points the main method (PBEsol, or RPBE in Fe, Co and Ni) missed 63 measured volumes of solutes and vacancies in elemental metals by just over 25% of their mean size on average, with every clear sign right, which narrowly fails a mark that was set beforehand. It was worst in iron and for both vacancies that were checked, whose contractions came out about twice the measured ones. No compound was checked. The series' departures from straight lines depend on the k-mesh, and are unsure."], "members": [{"member": "Ag on a site of Ni", "RPBE": 7.2, "PBEsol": 6.4}, {"member": "Al on a site of Ni", "RPBE": 1.7, "PBEsol": 1.9}, {"member": "Au on a site of Ni", "RPBE": 7.9, "PBEsol": 7.2}, {"member": "Be on a site of Ni", "RPBE": -3.3, "PBEsol": -2.7}, {"member": "Cd on a site of Ni", "RPBE": 8.8, "PBEsol": 7.8}, {"member": "Co on a site of Ni", "RPBE": 0.0, "PBEsol": 0.0}, {"member": "Cr on a site of Ni", "RPBE": 1.1, "PBEsol": 0.4}, {"member": "Cu on a site of Ni", "RPBE": 1.0, "PBEsol": 0.8}, {"member": "Fe on a site of Ni", "RPBE": 0.9, "PBEsol": 0.8}, {"member": "Ga on a site of Ni", "RPBE": 2.4, "PBEsol": 2.2}, {"member": "Ge on a site of Ni", "RPBE": 2.2, "PBEsol": 2.2}, {"member": "Hf on a site of Ni", "RPBE": 9.4, "PBEsol": 8.6}, {"member": "In on a site of Ni", "RPBE": 9.3, "PBEsol": 8.4}, {"member": "Ir on a site of Ni", "RPBE": 4.5, "PBEsol": 4.7}, {"member": "Li on a site of Ni", "RPBE": 0.1, "PBEsol": -0.2}, {"member": "Mg on a site of Ni", "RPBE": 4.9, "PBEsol": 4.3}, {"member": "Mn on a site of Ni", "RPBE": 2.2, "PBEsol": 1.6}, {"member": "Mo on a site of Ni", "RPBE": 4.3, "PBEsol": 4.3}, {"member": "Nb on a site of Ni", "RPBE": 6.3, "PBEsol": 6.2}, {"member": "P on a site of Ni", "RPBE": -1.2, "PBEsol": -0.9}, {"member": "Pd on a site of Ni", "RPBE": 5.2, "PBEsol": 4.8}, {"member": "Pt on a site of Ni", "RPBE": 5.7, "PBEsol": 5.6}, {"member": "Re on a site of Ni", "RPBE": 3.9, "PBEsol": 3.8}, {"member": "Rh on a site of Ni", "RPBE": 4.1, "PBEsol": 4.0}, {"member": "Ru on a site of Ni", "RPBE": 3.8, "PBEsol": 3.9}, {"member": "S on a site of Ni", "RPBE": 2.3, "PBEsol": 1.0}, {"member": "Sb on a site of Ni", "RPBE": 8.9, "PBEsol": 8.2}, {"member": "Sc on a site of Ni", "RPBE": 7.9, "PBEsol": 6.9}, {"member": "Si on a site of Ni", "RPBE": -0.8, "PBEsol": -0.2}, {"member": "Sn on a site of Ni", "RPBE": 9.1, "PBEsol": 8.4}, {"member": "Ta on a site of Ni", "RPBE": 6.4, "PBEsol": 6.3}, {"member": "Ti on a site of Ni", "RPBE": 3.7, "PBEsol": 3.5}, {"member": "W on a site of Ni", "RPBE": 4.4, "PBEsol": 4.6}, {"member": "Y on a site of Ni", "RPBE": 14.4, "PBEsol": 12.5}, {"member": "Zn on a site of Ni", "RPBE": 2.2, "PBEsol": 1.9}, {"member": "Zr on a site of Ni", "RPBE": 9.9, "PBEsol": 9.1}, {"member": "a vacancy of Ni", "RPBE": -3.8, "PBEsol": -3.8}, {"member": "vanadium on a site of Ni", "RPBE": 1.2, "PBEsol": 1.2}], "agreement": {"margin": 0.7, "PBEsol against RPBE": {"on_each_member's_sign": {"agree": 34, "disagree": 0, "too_close_to_tell": 4}, "on_each_pair's_order": {"agree": 609, "disagree": 0, "too_close_to_tell": 94}, "mean_difference": -0.329, "mean_absolute_difference_as_percent_of_the_mean_size": 9.6, "mean_absolute_difference_in_changes_between_members_as_percent_of_their_mean_size": 12.8}}}]}